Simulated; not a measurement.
{"formula": "Rb3PO4", "space_group": "Pnma", "property": "surface energy and band edges", "of": {"face": "(0 1 0)", "termination": "Rb, with O at 0.77 Å beneath it as cut"}, "method": {"name": "r²SCAN on a slab, with HSE06 for the band edges that are marked so", "program": "dft", "known_error": "In our tests on ten faces, ionisation energies were on average 0.4 eV off in HSE06 and 0.8 in r²SCAN, and up to 1.1 and 1.7 too low (MgO), and seven faces' affinities 0.3 and 0.4 eV off on average, and up to 0.9 and 1.2; the surface energy is untested."}, "notes": ["The band edges are the crystal's own, and leave out the face's states in the gap.", "The cut parts a slightly buckled plane of atoms, and a face that ends in the whole plane can have very different values.", "The cut breaks 22.1 Rb–O (2.94 to 3.07 Å) bonds per nm², for the two new faces together.", "The slab is bare and stoichiometric. A learned potential (PET-OMat) chose its cut and starting positions, from which r²SCAN relaxed it, with its middle held. A reconstruction may have been missed.", "The remaining notes are on the crystal's structure and ground state.", "The gap in r²SCAN is typically 20 to 30% too narrow, by our tests."], "structure": {"cell": {"a": 11.674, "b": 8.439, "c": 6.188}, "sites": [["Rb", "4c", 0.0716, 0.25, 0.1369], ["Rb", "8d", 0.1438, 0.0076, 0.6913], ["P", "4c", 0.3856, 0.25, 0.7805], ["O", "4c", 0.2722, 0.25, 0.9119], ["O", "4c", 0.4875, 0.25, 0.9427], ["O", "8d", 0.1084, 0.5988, 0.1385]], "relaxed_in": "r²SCAN", "starting_structure": "a calculated one from the Materials Project", "slab": {"atoms": 96, "thickness_A": 25.3, "surface_cell": {"a": 6.19, "b": 11.67, "gamma": 90.0}}}, "values": {"surface_energy_J_per_m2": 0.4, "ionisation_energy_eV": 3.68, "electron_affinity_eV": -0.73, "ionisation_energy_hse06_eV": 4.49, "electron_affinity_hse06_eV": -0.94, "filled_surface_states_above_valence_top_eV": 0.18, "tensile_surface_stress_averaged_over_directions_N_per_m": 0.5, "outer_atoms_move_out_from_slab_middle_A": {"Rb": -0.2}}, "ground_state": {"method": "r²SCAN", "program": "dft", "energy_above_hull_meV_per_atom": 0, "magnetic_order": "none"}, "notes_on_the_results": {"notes": ["The slab's lowest empty level lies 0.9 eV below the crystal's conduction band. It isn't counted as a state of the face, since it is bound by under 0.7 eV, if at all, and so probably spreads into the vacuum."]}, "run_times": {"this_property": ["The learned potential PET-OMat, first guess at the structure, which DFT may not use (32 atoms): 10 s on 4 vCPUs (AMD EPYC).", "The learned potential PET-OMat, screening and relaxations of candidate slabs, 3 runs (at most 128 atoms): from 77 s (1 face) to 13 min (12 faces) on 16 vCPUs, summing to 18 min.", "r²SCAN relaxation in a fixed cell, 6 runs (cell with vacuum): from 15 s (32 atoms, 6 k-points, 5 steps) to 2.3 min (160 atoms, 4 k-points, 7 steps) on 16 vCPUs, summing to 5.3 min.", "r²SCAN single point, 7 runs (cell with vacuum): from 20 s (64 atoms, 4 k-points) to 2.0 min (160 atoms, 4 k-points) on 16 vCPUs, summing to 5.0 min.", "r²SCAN single point, 5 runs (32 atoms): from 22 s (24 k-points) to 39 s (12 k-points, cell with vacuum) on 4 vCPUs (Intel Xeon), summing to 2.2 min.", "r²SCAN single point with band energies, 3 runs (cell with vacuum): from 61 s (96 atoms, 8 k-points, bands at 14 k-points) to 2.5 min (160 atoms, 4 k-points, bands at 12 k-points) on 16 vCPUs, summing to 4.7 min.", "r²SCAN single point with band energies, 2 runs (32 atoms, bands at 1 k-point): 16 s (12 k-points) and 20 s (18 k-points) on 4 vCPUs (Intel Xeon).", "HSE06 single point with band energies (32 atoms, 12 k-points, bands at 1 k-point): 19 s on 16 vCPUs (AMD EPYC).", "HSE06 single point, 3 runs (4 k-points, cell with vacuum): from 25 s (32 atoms) to 4.1 min (96 atoms) on 16 vCPUs (AMD EPYC), summing to 5.9 min.", "Together these used 11 vCPU-hours.", "These runs were for 3 cuts of its faces together."]}}